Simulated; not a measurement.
{"formula": "MnNi2AuN", "space_group": "P4/mmm", "property": "electric field gradients and quadrupole couplings", "method": {"name": "r²SCAN", "program": "our DFT code", "known_error": "These runs use our DFT code's usual PAW data, as the ground state did."}, "notes": ["The gradients are for atoms at rest. Vzz is the tensor's principal value of largest size. A coupling is the size of eQVzz/h, for the isotope's tabulated quadrupole moment Q (Stone, IAEA, INDC(NDS)-0833, 2021).", "Spin–orbit coupling is left out, which can move the gradients at and beside Au. In our tests it moved some heavy elements' by next to nothing, and Bi's in Bi₂Se₃ by over half.", "The remaining notes are on the crystal's structure and ground state.", "r²SCAN can give a metal moments that are too large, or that the real one lacks, and can choose the wrong order."], "caution": "Some of these results are doubtful; see the notes after them.", "values": {"sites": {"Mn": {"Vzz_1e21_V_per_m2": -8.39, "asymmetry": 0.01, "isotope": "55Mn", "quadrupole_coupling_size_MHz": 66.9, "highest_NQR_line_MHz": 20.1}, "Ni": {"Vzz_1e21_V_per_m2": 3.79, "asymmetry": 0.15, "isotope": "61Ni", "quadrupole_coupling_size_MHz": 14.9, "highest_NQR_line_MHz": 7.46}, "Au": {"Vzz_1e21_V_per_m2": -4.62, "asymmetry": 0.18, "Vzz_axis": "along c", "isotope": "197Au", "quadrupole_coupling_size_MHz": 61.1, "highest_NQR_line_MHz": 30.7}, "N": {"Vzz_1e21_V_per_m2": -2.16, "asymmetry": 0.03, "isotope": "14N", "quadrupole_coupling_size_MHz": 1.07, "highest_NQR_line_MHz": 0.811}}}, "structure": {"cell": {"a": 3.844, "c": 3.924}, "sites": [["Mn", "1a", 0, 0, 0], ["Ni", "2e", 0, 0.5, 0.5], ["Au", "1c", 0.5, 0.5, 0], ["N", "1b", 0, 0, 0.5]], "relaxed_in": "r²SCAN", "starting_structure": "a calculated one from the Open Quantum Materials Database"}, "ground_state": {"method": "r²SCAN", "program": "our DFT code", "energy_above_hull_meV_per_atom": 0, "magnetic_order": "antiferromagnetic"}, "notes_on_the_results": {"notes": ["By Löwdin's projections in our DFT code, Au's d orbitals hold 9.72 electrons, and dxy + dx²−y² − (dxz + dyz)/2 − dz² is −0.03, with z along the axis of Vzz. These counts move charge from anions to cations, so they compare only between sites with like neighbours, and to about 0.03 electron. A positive imbalance makes Vzz more positive, but uneven p orbitals, which aren't counted, often outweigh it.", "The gradient at Au is less sure than the known error says. Those of linear gold(I) were 11 to 38% too small, and those of square-planar gold(III) up to 1.9 mm/s off, most of all where the measured one is near zero.", "The gradient at Ni is less sure than the known error says. In our repeats of gradients over 0.3 × 10²¹ V/m² that passed our other checks, our DFT code's and VASP's sizes differed by over a quarter at 17 of 48 sites of Ni, against 4% of the sites of most other elements.", "At Mn, Ni and N, a coarser mesh of k-points may change the gradient by up to a quarter, or by 0.04 × 10²¹ V/m² where it is small.", "The gradients are those of the magnetic state, whose order, uneven filling of the orbitals or slight distortion can give a site a gradient or an asymmetry that the structure's symmetry forbids. Where it makes a site's atoms differ, the largest is given. Vzz runs from +3.41 to +3.79 at Ni. An NQR line leaves out the hyperfine field of that order, which would split it."]}, "run_times": {"this_property": ["Our DFT code, r²SCAN single point with electric field gradients (10 atoms, 3,468 k-points, spin-polarised): 3.5 min on 16 vCPUs (Intel Xeon).", "Our DFT code, r²SCAN single point with electric field gradients on a coarser k-mesh as a check (10 atoms, 1,568 k-points, spin-polarised): 55 s on 16 vCPUs (Intel Xeon).", "Our DFT code, r²SCAN single point (10 atoms, 800 k-points, spin-polarised): 34 s on 16 vCPUs (AMD EPYC).", "Together these used 80 vCPU-minutes."]}}